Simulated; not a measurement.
{"formula": "NiGa", "space_group": "Pm-3m", "property": "vacancy", "of": {"defect": "Ni vacancy", "charge": 0}, "method": {"name": "r²SCAN supercell, relaxed in a fixed cell", "program": "dft", "known_error": "In 25 pure metals the vacancy's energy was 0.3 eV from the measured one on average and up to 1.1 eV off; no alloy or metallic compound was checked, and of magnetic compounds only two oxides, whose O vacancies were 0.3 and 0.9 eV too high."}, "notes": ["It is in a supercell of 64 atoms that repeats every 10.0 Å.", "In the compound the chemical potential of Ni is at most its element's, and wherever it is lower, the vacancy costs less by as much.", "The remaining notes are on the crystal's structure and ground state.", "A real form can lie above another if it is made at high pressure or temperature. DFT can also misrank two forms, as r²SCAN puts rutile above anatase, and hcp Co above bcc."], "values": {"formation_energy_with_its_atom_put_in_its_element_eV": 0.22, "the_same_with_no_atom_moved_eV": 0.43, "element_as": "ferromagnetic fcc Ni (space group Fm-3m)", "change_of_net_moment_muB": 0.0}, "structure": {"cell": {"a": 2.878}, "sites": [["Ni", "1a", 0, 0, 0], ["Ga", "1b", 0.5, 0.5, 0.5]], "relaxed_in": "r²SCAN", "starting_structure": "a measured one from the Crystallography Open Database"}, "ground_state": {"method": "r²SCAN", "program": "dft", "energy_above_hull_meV_per_atom": 41, "magnetic_order": "none"}, "notes_on_the_results": {"notes": ["Relaxing moves the nearest atoms: 8 Ga by 0.08 Å inwards; 6 Ni by 0.05 Å outwards.", "A learned potential (PET-OMat) gave DFT its first guess, and found no other low minimum by pushing the atoms around this vacancy.", "The remaining notes are on the crystal's structure and ground state.", "The crystal lies 41 meV per atom above another structure of this formula, one built by analogy with a form of NiIn, in space group P6/mmm."]}, "run_times": {"this_property": ["The learned potential PET-OMat, relaxations of a supercell with a vacancy (63 atoms, 1 defect position): 42 s on 16 vCPUs (AMD EPYC).", "r²SCAN relaxation in a fixed cell, 2 runs (3×3×3 k-mesh, 4 steps): 19 s (63 atoms) and 23 s (64 atoms) on 16 vCPUs (AMD EPYC).", "r²SCAN single point, 3 runs (63 atoms): from 20 s (3×3×3 k-mesh, spin-polarised) to 38 s (6×6×6 k-mesh) on 16 vCPUs (AMD EPYC), summing to 82 s.", "r²SCAN single point, 3 runs: from 4 s (2 atoms, 864 k-points) to 35 s (63 atoms, 3×3×3 k-mesh) on 4 vCPUs (AMD EPYC), summing to 45 s.", "Together these used 47 vCPU-minutes.", "Its runs, timed or not, include those on the perfect crystal, but not any shared ones behind its element's energy."]}}